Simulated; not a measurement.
{"step": "MoO2I2* + Si* → MoO2I* + SiI*", "face": "Mo(111)", "about": "Part of a network of reactions for the thermal atomic layer deposition of Mo on itself. The slab was cut from the crystal at rev-vdW-DF2's lattice (a = 3.149 Å), and is 9.7 Å thick, with its lowest 50% of atoms held. In rev-vdW-DF2 its surface energy is 8% above that of the lowest face that was tried, (110). In rev-vdW-DF2's tests of this slab with Cl, CO and an adatom, a finer k-mesh than the energies' moved an energy of adsorption by up to 0.03 eV (1.5%), a wider cell (where the site was the same) by 0.010 eV (0.6%), and more held layers by 0.06 eV (3.7%), where the percentages are of those energies' mean size.", "method": "Plane-wave PAW DFT in our DFT code. rev-vdW-DF2 made the structures and vibrations, from starts that learned potentials proposed, and r²SCAN+rVV10, optB88-vdW and RPBE are single points on those structures. optB88-vdW is close kin to rev-vdW-DF2, so their agreement shows little, and RPBE has no dispersion, so it binds large fragments too weakly. A star marks what is adsorbed. Each fragment is alone in its cell on a clean face, where a film that grows is crowded and rough. Energies are electronic, with no zero-point energy unless they say so. The slab is Mo84, with its lowest 42 atoms held, in a cell of 1.20 nm² by 25 Å, with a dipole correction. Its k-mesh is 2×2 shifted for structures and 3×3 shifted for energies, which are extrapolated from a Gaussian smearing of 0.2 eV. Each energy had a search for lower electronic states. rev-vdW-DF2's also tested for a magnet, and the other methods have spin only where it found one. Wavenumbers are with the slab held still, so by the reduced mass the stretch of a bond to one of its atoms is too low, by up to about half where that atom is much the lighter. Reactants and products are each at their lowest found, and apart, from runs that aren't among those timed here. For a metal complex that any cycle doses, a whole silane, H2, O2, O3 and N2O, that is only among the forms in which it lands from the gas. Atoms count as bonded within 1.22 times the sum of their covalent radii plus 0.1 Å, and hollows of different stacking aren't told apart.", "search": "The learned potential PET-MAD began 36 scans and 80 guesses with the bonds half made, and refined the lowest. A second search began from a low pose of MoO2I2* that DFT had relaxed. DFT tried 1 of the lowest paths, and a lower one may exist. Moves between sites and conformers are taken to be faster than the step. One calculator jumped between all these structures, which is the likely cause of any warning on its trajectory's energy.", "known_errors": ["Against 15 barriers of small molecules on Ru, Rh, Ir and NiAl, derived from measurements (three are those of functionals that match molecular beams, one of them RPBE), the mean absolute error was 0.41 eV (46% of the mean size) in rev-vdW-DF2, 0.50 (55%) in r²SCAN+rVV10, 0.35 (39%) in optB88-vdW and 0.16 (18%) in RPBE. On average rev-vdW-DF2 put the 7 from the gas 0.56 eV (77%) too low, the 5 splittings on the surface 0.29 eV (31%) too low and the 3 recombinations 0.28 eV (22%) too high. In rev-vdW-DF2, 29 differences between them of over 0.2 eV (0.87 on average) were 58% off, and 86% had the right sign. So rev-vdW-DF2 missed our pass mark (0.2 eV and 25%, with differences under 50% off and 85% right in sign). RPBE met it. Trends between faces are barely tested. No measured case had a halogen, a precursor or a large ligand, or was on Mo or a silicide.", "In all 26 whole reactions that were checked against tabulated enthalpies (of metal halides, carbonyls and RuO₄), all four methods put the way from the gaseous precursor to the film too far uphill, by a mean 1.6 to 1.9 eV a molecule (47% to 57% of the mean size). Their spread doesn't show this error, and how it's shared among the steps is unknown.", "A random 162 steps were searched again on PET-MAD alone, about three times as hard and from another seed. In rev-vdW-DF2 its top was over 0.1 eV lower (about 14% of a typical barrier) in 24, and that much higher in 11. Only 10 of the lower ones were converged saddles that lead to the products, and those were at most 0.5 eV lower.", "As a test of the program alone, VASP made r²SCAN+rVV10 single points on the same structures for 1099 steps of smaller fragments without spin. Its barriers differed from our DFT code's by a mean 0.004 eV (0.6% of their mean size), and by at most 0.03."], "outcome": "On the lowest proposed path DFT found no saddle, and its products relaxed straight back to the reactants. The path may rise further, so the barrier is a lower bound for it. The top is no stationary point: DFT relaxed it with its reacting coordinates held where PET-MAD's path was highest, and with springs on any other bond within the adsorbate that was about to part.", "top_above_the_reactants_eV": {"r²SCAN+rVV10": 1.45, "RPBE": 1.06}, "rates": {"about": "By transition-state theory, at kT/h over the highest in free energy of the top and the two sides, with no tunnelling, diffusion or count of equivalent paths. Where two fragments meet, a constant is per site, and is to be multiplied by both coverages. The adsorbate's atoms vibrate harmonically on a rigid slab, with imaginary modes and those under 50 cm⁻¹ raised to that, which understates the entropy of what is loosely bound.", "°C": [200, 300, 400], "forward": {"rev-vdW-DF2_zero_point_change_to_the_top_eV": 0.0, "rev-vdW-DF2_prefactor_over_the_top_at_300_°C_per_s": "1.6e+12", "log10_rate_constant_per_s": {"rev-vdW-DF2": [-1.4, 1.0, 2.7], "r²SCAN+rVV10": [-3.3, -0.6, 1.3], "optB88-vdW": [-1.3, 1.0, 2.7], "RPBE": [0.9, 2.9, 4.3], "range": [4.2, 3.5, 3.0], "range_without_RPBE": [2.0, 1.6, 1.4]}}}, "in_rev-vdW-DF2": {"apart": {"MoO2I2*": "Mo to 7 Mo; I to 1 Mo; I to 3 Mo; O to 2 Mo (×2)", "Si*": "Si to 7 Mo", "MoO2I*": "Mo to 7 Mo; I to 1 Mo; O to 2 Mo (×2)"}, "along_the_path": {"before": {"eV_against_the_top_on_the_structures_mesh": -1.24, "parting_Mo1–I3_Å": 3.58, "forming_I3–Si6_Å": 4.68, "bonded": "Mo to 7 Mo; I to 1 Mo; I to 3 Mo; O to 1 Mo; O to 2 Mo; Si to 7 Mo"}, "top": {"eV_against_the_top_on_the_structures_mesh": 0.0, "parting_Mo1–I3_Å": 6.13, "forming_I3–Si6_Å": 2.47, "bonded": "Mo to 7 Mo; I to 1 Mo (×2); O to 1 Mo; O to 2 Mo; Si to 7 Mo"}}, "at_the_top": {"bonds_to_the_slab_Å": {"Mo1–Mo(s)": [2.6, 2.74, 2.75, 2.87, 3.06, 3.11, 3.17], "I2–Mo(s)": [2.76], "I3–Mo(s)": [2.85], "O4–Mo(s)": [1.92], "O5–Mo(s)": [2.02, 2.12], "Si6–Mo(s)": [2.53, 2.65, 2.66, 2.74, 2.9, 2.96, 2.98]}, "own_bonds_Å": {"Mo1–I2": 2.88, "Mo1–O4": 1.92, "Mo1–O5": 1.99, "I3–Si6": 2.47}, "bader_charge_e": -1.98, "bader_charges_e": {"Mo1": 0.93, "I2": -0.36, "I3": -0.45, "O4": -1.0, "O5": -1.08, "Si6": -0.02}, "work_function_eV": {"clean": 4.27, "with_it": 4.63}, "d_band_centre_of_the_bonded_atoms_when_clean_eV": -0.17, "largest_move_of_a_slab_atom_Å": 0.23, "wavenumbers_cm-1": "23i 36 56 63 105 111 134 146 172 185 196 220 307 393 418 440 522 632"}}, "notes": ["SiI* has no energy, as it relaxed to I* + Si*."], "doubts": ["Some of these results are doubtful; see the notes after them."], "notes_on_the_results": {"doubts": ["MoO2I2* is 0.21 eV higher in rev-vdW-DF2 in the lowest pose found with no bond past the usual limit.", "MoO2I* has a pose 0.33 eV lower in rev-vdW-DF2 that counts as broken, though its Mo–I distance is only 3.57 Å, so its energy depends on where a bond is taken to end."]}, "run_times": ["a search for a fragment's poses with the learned potential PET-MAD (89 atoms): 998 s on 16 vCPUs (AMD EPYC).", "a search for a step's saddles with the learned potential PET-MAD, 2 runs (90 atoms): 1,063 to 1,817 s each on 16 vCPUs (AMD EPYC).", "rev-vdW-DF2 search for a saddle and its ends in our DFT code, with the learned potential PET-MAD choosing the steps, 2 runs (90 atoms): 918 to 2,397 s each on 16 vCPUs (Intel Xeon).", "rev-vdW-DF2 relaxation of a slab in our DFT code (84 atoms): 71 s on 16 vCPUs (Intel Xeon).", "rev-vdW-DF2 single point on a slab in our DFT code, with a search for lower electronic states, 3 runs (84 to 90 atoms): 55 to 1,756 s each on 16 vCPUs (AMD EPYC, Intel Xeon).", "r²SCAN+rVV10 single point on a slab in our DFT code, with a search for lower electronic states, 2 runs (84 to 90 atoms): 183 to 335 s each on 16 vCPUs (AMD EPYC).", "optB88-vdW single point on a slab in our DFT code, with a search for lower electronic states, 2 runs (84 to 90 atoms): 74 to 81 s each on 16 vCPUs (AMD EPYC, Intel Xeon).", "RPBE single point on a slab in our DFT code, with a search for lower electronic states, 2 runs (84 to 90 atoms): 88 to 168 s each on 16 vCPUs (AMD EPYC, Intel Xeon).", "rev-vdW-DF2 force constants of an adsorbate by finite differences in our DFT code (90 atoms): 704 s on 16 vCPUs (AMD EPYC)."]}